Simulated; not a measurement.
{"formula": "ScMn2Al", "space_group": "P4mm", "property": "relaxed structure and formation energy", "method": {"name": "r²SCAN", "program": "dft", "known_error": "On magnetic metals in our tests, it missed measured formation enthalpies by 0.08 eV per atom and volumes by 2% on average. Its competing phases and elements may have used any of our builds. Put on one zero, their energies agreed within 0.13 meV per atom in nine of ten, but about one magnetic run in fifty ended in another state."}, "notes": ["A learned potential took the relaxation's first steps, and DFT finished it. No distortion of lower symmetry was looked for, except any that an order of spins or orbitals brings, so the crystal may be unstable against one.", "The hull is built from a list of measured and predicted phases of these elements, in the same method. Most of those were relaxed by a learned potential and then loosely by DFT, which in a few left the potential's cell as it was.", "In our tests the cohesive energies of 22 transition metals missed by 0.4 eV per atom on average, and a compound carries its elements' errors in proportion.", "The states at the Fermi level are averaged over about 0.1 eV.", "A label such as Mn1 counts that element's sites, in the structure's order.", "The formation energy is relative to hcp Sc (ferromagnetic in r²SCAN, unlike the real metal; the moments lower that metal by about 40 meV per Sc atom), antiferromagnetic δ-Mn (lower in r²SCAN than its usual form) and fcc Al.", "r²SCAN can give a metal moments that are too large, or that the real one lacks, and can choose the wrong order.", "r²SCAN's large moments on Mn made several metals' volumes over 5% too large in our tests."], "values": {"formation_energy_eV_per_atom": -0.225, "energy_above_hull_meV_per_atom": 81, "cohesive_energy_eV_per_atom": 3.74, "band_gap_eV": 0.0, "states_at_fermi_level_per_eV_per_atom": 0.42, "unenhanced_sommerfeld_coefficient_mJ_per_K2_per_mol_of_atoms": 0.99, "density_g_per_cm3": 4.53, "volume_Å3_per_atom": 16.65, "magnetic_order": "antiferromagnetic", "kind_of_order_is_decided_in_this_method": true, "net_moment_μB_per_formula_unit": 0.0, "dimensions_of_bonding": 3, "is_polar": true, "nearest_neighbours_Å": {"Mn–Mn": 2.6, "Mn–Al": 2.7, "Sc–Mn": 2.9}, "neighbours": {"Sc": "5 Mn (4 at 2.90 and 1 at 3.36 Å), 4 Al at 3.04 Å and 4 Sc at 3.06 Å", "Mn1": "8 Mn (4 at 2.60 and 4 at 3.06 Å), 4 Al at 2.70 Å and 1 Sc at 3.36 Å", "Mn2": "8 Mn (4 at 2.60 and 4 at 3.06 Å), 4 Sc at 2.90 Å and 1 Al at 3.04 Å", "Al": "5 Mn (4 at 2.70 and 1 at 3.04 Å), 4 Sc at 3.04 Å and 4 Al at 3.06 Å"}, "lowest_mixture_of_other_formulas": [{"formula": "ScMnAl", "space_group": "P4_122", "share_of_atoms": 0.75, "formation_energy_eV_per_atom": -0.409, "structure_is_from": "our own calculations"}, {"formula": "Mn", "share_of_atoms": 0.25}], "energy_above_that_mixture_meV_per_atom": 81}, "structure": {"cell": {"a": 3.063, "c": 7.1}, "sites": [["Sc", "1a", 0, 0, 0], ["Mn", "1a", 0, 0, 0.4737], ["Mn", "1b", 0.5, 0.5, 0.2713], ["Al", "1b", 0.5, 0.5, 0.6997]], "relaxed_in": "r²SCAN", "before_relaxation": {"source": "a calculated one from the Alexandria database", "space_group": "P4mm", "cell": {"a": 2.827, "c": 7.243}, "sites": [["Sc", "1a", 0, 0, 0], ["Mn", "1a", 0, 0, 0.4387], ["Mn", "1b", 0.5, 0.5, 0.2742], ["Al", "1b", 0.5, 0.5, 0.6727]]}}, "notes_on_the_results": {"notes": ["Another structure of this formula, one built by analogy with a form of ScNi₂Al, in space group I4/mmm, lies 7 meV per atom above the crystal."]}, "run_times": {"relaxation_and_ground_state": ["The learned potential PET-OMat, first guess at the structure, which DFT may not use (4 atoms): 8 s on 4 vCPUs (AMD EPYC).", "r²SCAN single point, 5 runs (4 atoms, spin-polarised): from 1.7 min (144 k-points) to 2.9 min (800 k-points, light settings) on 4 vCPUs (Intel Xeon), summing to 12 min.", "r²SCAN relaxation, 2 runs (4 atoms, spin-polarised): 26 s (576 k-points, 5 steps) and 30 s (726 k-points, 8 steps) on 4 vCPUs (Intel Xeon).", "r²SCAN relaxation, 3 runs (spin-polarised): from 14 s (8 atoms, 288 k-points, 6 steps) to 43 s (8 atoms, 288 k-points, 7 steps) on 16 vCPUs (Intel Xeon), summing to 86 s.", "r²SCAN single point, 17 runs (spin-polarised): from 8 s (4 atoms, 486 k-points, light settings) to 41 s (8 atoms, 676 k-points) on 4 vCPUs (Intel Xeon), summing to 5.2 min.", "r²SCAN single point, 2 runs (16 atoms, 144 k-points, spin-polarised, light settings): 14 to 19 s each on 16 vCPUs (Intel Xeon).", "r²SCAN single point with band energies (8 atoms, 676 k-points, bands at 175 k-points, spin-polarised): 23 s on 16 vCPUs (Intel Xeon).", "Together these used 1.9 vCPU-hours."]}}